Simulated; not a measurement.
{"film": "Rh", "face": "Rh(211)", "precursor": "Rh(EtCp)(chd)", "co_reactants": ["CH3OH"], "abbreviations": {"EtCpH": "1-ethylcyclopentadiene, C7H10", "EtCp": "ethylcyclopentadienyl, C7H9", "chd": "1,3-cyclohexadiene, C6H8", "C6H6": "benzene, C6H6"}, "about": "A calculated cycle of thermal atomic layer deposition (ALD), in growth on one face of the film itself, so it says nothing of nucleation on another material. Its values are calculated, and use a measurement only where they say so. The precursor and the process may never have been tried, and volatility wasn't calculated. * marks an adsorbed species, (g) a gas and (s) a solid. Formulas show which atoms are joined, and no multiple bonds.", "caveat": "In rev-vdW-DF2's tests of this slab with Cl, CO and an adatom, a finer k-mesh than the energies' moved an energy of adsorption by up to 0.02 eV (1.3%), a wider cell (where the site was the same) by 0.006 eV (0.4%), and more held layers by 0.03 eV (1.7%), where the percentages are of those energies' mean size. The clean slab has no moment in rev-vdW-DF2, but r²SCAN+rVV10 has a magnetic state that is 2 meV an atom lower, which isn't used.", "series": ["Thermal ALD on Rh(211) with CH3OH, in which the metal's precursor changes", "Thermal ALD on Rh(211) from Rh(EtCp)(chd), in which the co-reactant changes", "Thermal ALD from Rh(EtCp)(chd) and CH3OH, in which the film or its face changes"], "conditions": "Rh(EtCp)(chd) at 10 Pa for 2 s, then CH3OH at 100 Pa for 10 s, each followed by 5 s in vacuum.", "method": {"slab": "The slab was cut from the crystal at rev-vdW-DF2's lattice (a = 3.811 Å), and is 8.4 Å thick, with its lowest 50% of atoms held. It has (111) terraces three atoms wide, between (100) steps.", "dft": "Plane-wave PAW DFT in our DFT code. Each adsorbed fragment and each step was calculated alone on a slab about 11 to 14 Å wide. Learned potentials proposed poses and paths, and rev-vdW-DF2 gave the structures and the adsorbates' harmonic vibrations. r²SCAN+rVV10, optB88-vdW and RPBE are single points on those. optB88-vdW is close kin to rev-vdW-DF2, so their agreement shows little. RPBE has no dispersion, and can leave a molecule unbound on those structures, which acts as a false barrier to its landing, so its kinetics means little for bulky precursors.", "network": "The steps were listed by rule: the loss of each ligand, the scissions of small fragments, chosen transfers of H and of ligands, and the ways to volatile products. A step outside that list may be faster. A metal complex or silane that any of our cycles doses is taken only in the pose in which it lands, even where a step makes it on the face. Some have a form that is lower by 0.2 to about 2 eV, so such a step can be far too slow. A larger ligand breaks down only by the one or two routes that a rough search with the learned potential PET-MAD found easiest, and takes H in one order. That choice matters: for one Ru precursor, adding other cycles' carbon fragments cut the growth 7 to 600 times, and the precursor's own deposition thousands of times.", "rates": "Harmonic transition-state theory, on the adsorbates' own modes less a saddle's lowest, with those under 50 cm⁻¹ raised to that, and ideal gases with their full entropy. There's no tunnelling, and equivalent paths count once. Diffusion and a molecule's landing in its adsorbed state are assumed to have no barrier. An atom joins or leaves a solid, with no barrier, as a bare adatom. On a flat face a lone one usually lies well above the solid, so the last ligand may leave more easily at a real step or island. A metal atom can also do so with one of the face's O, as at a kink, and in a further run with one halogen. Either can give etching, which may or may not be real. Where DFT's layers of a compound film's own elements, or of Al or Zn, gather into islands, atoms also pass straight between those and the solids, which can speed etching as well as growth, though a step's values are a lone adatom's. Other atoms first have to leave theirs.", "simulation": "Our own mean-field rate equations, with 15 sites a nm² and nothing fitted to measurements, ran from the clean face for up to 100 cycles. Residues can go on building up for thousands, so even a growth that isn't marked as still changing may later fall, or stop. By-products never return, one with a metal, Si or B but no C or H leaves no faster than its vapour pressure in that functional allows (where it isn't also a reactant, and the calculated solids and 100 Pa of O2 can make it up; RPBE's is often many powers of ten above the others', and can give false etching), and the face keeps its structure. In a cycle, residues stay on top and block the face, and a solid that their chemical potentials favour is only noted. The precursor was also run by itself, on the steps that all its cycles on this face share, and once more with its metal's carbides, nitrides, oxides and phosphides free to grow and one atomic layer of the film within reach. Any carbon of its own can also become graphite, with no barrier, in a third such run, and in no other. In those three its own O, and its N except on a nitride, are crowded as its other fragments are. No other solid has a surface of its own, so the model can miss the growth of an oxide that ends a real window. The cycles ended sooner only where they repeated exactly, or were very slow to integrate. Any others are marked as still changing if their deposit varied by over 5% plus 0.005 atoms a nm² in the last 30, unless they swing. A swing's mean can depend on the time steps. Bare foreign adatoms that are under 1e-20 a site name no solid, unless the face also holds islands of them, or bare carbon chains.", "crowding": "A fragment's binding weakens as in DFT's layers of it, or of one with the same two or more atoms other than H, and steeply beyond the densest, which a small cell can make too sharp for a large ligand. Any other, and NH3, is raised by the layer's spreading pressure times its van der Waals footprint, and if it's volatile by at most its binding. Any attraction in DFT's layers is left out, unless single atoms gather into islands. A gas with a calculated vapour pressure counts as volatile above 1e-4 Pa, a sharp switch that can itself start or stop the growth. Only this cycle's own layers lend their curves, so another cycle on this face may crowd the same fragment differently. A molecule that may lie on top of the layer takes almost no room, so one that evaporates slowly can pile up past a layer. A metal complex's saddle is raised as its reactants are, and any other by the mean of its two sides. There are no hydrogen bonds between unlike species, so NH3 and H2O are hindered too much. In 5678 of our rev-vdW-DF2 calculations of a fragment or a saddle in a layer of another, made after this rule was chosen, the mean rise was 0.52 eV, and 0.80 eV by this rule, whose mean error was 0.50 eV (77% of the rises' mean size). 40% of those layers were of O, CO, Cl or F, and 75% on pure metals. A full layer can jam, since a step's products need their whole size in it, which can give a false lack of growth. Growth can be very sensitive to those sizes: making one residue 7% smaller cut one cycle's a hundredfold, and giving fragments that differ only in H their own sizes, in place of one, moved some onsets by over 200 K, in several functionals alike. The model also assumes that H crowds only H, that bare metal atoms crowd only each other, that a co-reactant's own O, N, halogen, Si, B, Al or Zn species crowd only each other (but for O beside a halide or oxide precursor), and that all the rest crowd each other. In DFT's layers those groups do crowd each other. The assumption stands in for a real layer's defects and for reactions on top of it, so the groups' amounts can add up to more than a real face holds. One further run has a single group. Where a layer was calculated in two cells, and its lone fragment binds more strongly in the wider one than in the narrower, that gain is left out, as is any smaller repulsion."}, "checks_against_measurements": ["This model missed our pass mark against published processes (70% of each outcome right, and temperatures within 50 K, better than guessing their median and 75% in order). So did an earlier version, whose cases guided its changes. It ran at its own doses, on flat faces, and is fitted to no case, but wasn't built blind to any. Growth counted, self-limited or not, at any temperature that the paper tried, unless one foreign solid stayed favoured. The figures are rev-vdW-DF2's. Its new cases are too few for a pass. Of 6 processes that grew the metal, it grew it in 3, but all of those are just old cases with one more dose. In 6 that grew an oxide or a nitride, it grew no metal, but nothing else either. For 7 precursors, its temperatures of decomposition were a mean 219 K from the published ones (42% of the absolute temperature; +162 K with its sign), or 120 K (23%; +40 K) if their carbon can become graphite, against 85 K for guessing their median. Many of the published ones are only upper bounds, and one is disputed. On the old cases, which are no test of the changes, it grew the metal in 19 of the 24 that did (RPBE in 4, and rev-vdW-DF2 in 2 if every adsorbate crowds every other), and wrongly in 3 of the 11 that didn't. It was off by 78 K (16%; +58 K) in 18 lowest reported temperatures of growth, against 47 K for guessing, and by 267 K (50%; +255 K) in 8 of decomposition, or 126 K (24%; +37 K) with graphite, against 86 K. Temperatures outside 50 to 650 °C count as those ends, and without graphite 9 of the 15 precursors didn't decompose below 650 °C. Most of the processes that grew the metal burn the ligands of Ru, Rh or Ir, and none confirms the model's growth from a chloride, or of a silicide or an aluminide.", "Against the tabulated enthalpies of 26 whole reactions of 12 precursors (halides, carbonyls and RuO₄), for each molecule of precursor, the mean absolute error was 1.57 eV (47% of the mean size) in rev-vdW-DF2, 1.59 (47%) in r²SCAN+rVV10, 1.94 (57%) in optB88-vdW and 1.76 (52%) in RPBE. Every one was too far uphill in every method, so the methods' spread doesn't show this error. VASP repeated three of them in all but RPBE, and was a further 0.05 to 0.36 eV uphill (2% to 13% of the error). In rev-vdW-DF2, 93 differences between them of over 0.3 eV (5.1 on average) were 15% off, and 95% had the right sign. So rev-vdW-DF2 missed our pass mark (0.5 eV and 15%). For 3 that burn two precursors' ligands, the mean absolute error was 5.53 eV (8.9% of the mean size) in rev-vdW-DF2, 4.46 (7.1%) in r²SCAN+rVV10, 5.67 (9.1%) in optB88-vdW and 4.88 (7.8%) in RPBE. So rev-vdW-DF2 missed our pass mark (the same).", "Against 15 barriers of small molecules on Ru, Rh, Ir and NiAl, derived from measurements (three are those of functionals that match molecular beams, one of them RPBE), the mean absolute error was 0.41 eV (46% of the mean size) in rev-vdW-DF2, 0.50 (55%) in r²SCAN+rVV10, 0.35 (39%) in optB88-vdW and 0.16 (18%) in RPBE. On average rev-vdW-DF2 put the 7 from the gas 0.56 eV (77%) too low, the 5 splittings on the surface 0.29 eV (31%) too low and the 3 recombinations 0.28 eV (22%) too high. In rev-vdW-DF2, 29 differences between them of over 0.2 eV (0.87 on average) were 58% off, and 86% had the right sign. So rev-vdW-DF2 missed our pass mark (0.2 eV and 25%, with differences under 50% off and 85% right in sign). RPBE met it. Trends between faces are barely tested. No measured case had a halogen, a precursor or a large ligand, or was on Mo or a silicide.", "Against 9 binding energies of H, O and small molecules on Ru, Rh and Ir, derived from measurements, the mean absolute error was 0.33 eV (29% of the mean size) in rev-vdW-DF2, 0.49 (43%) in r²SCAN+rVV10, 0.33 (29%) in optB88-vdW and 0.29 (25%) in RPBE. In rev-vdW-DF2, all of them were too strong. RPBE's error is mostly that of NH₃ and two alkanes, which it binds too weakly or not at all. In rev-vdW-DF2, 7 differences between them of over 0.2 eV (0.61 on average) were 25% off, and 100% had the right sign. So rev-vdW-DF2 missed our pass mark (0.2 eV and 25%, with differences under 50% off and 85% right in sign). Trends between faces are barely tested. No measured case had a halogen, a precursor or a large ligand, or was on Mo or a compound."], "this_network": {"fragments": 91, "steps": {"with a saddle": 120, "with no saddle on their lowest proposed path": 1, "with an estimated top": 1}, "layers": 12}, "how_steps_are_given": "Each functional's list is the reaction energy and the barrier (electronic, in eV), and log10 of the rate constant per second at 200, 300 and 400 °C. All are for the bare face, and count from reactants that lie apart, so crowding changes them. A rate is the constant times each reactant's coverage, and a landing's is for one site at its dose's pressure. The bonds and the prefactor are rev-vdW-DF2's, and the prefactor goes with the electronic barrier at 300 °C. The lists of fastest steps rank only scissions, chosen transfers and desorption, and not additions or most other reverse steps, which may be faster.", "cycle": {"simulation": "rev-vdW-DF2's at 400 °C", "outcome": "no growth of Rh, with solid C favoured", "route": "A closed route for one unit of film, which doesn't run at any useful rate. It's pieced together from the commonest steps in any of that simulation's cycles, with a preference for taking up a co-reactant and for ordinary by-products.", "net": {"reaction": "Rh(EtCp)(chd)(g) + 9/2 CH3OH(g) → Rh(s) + 13/2 C2H4(g) + 9/2 HCHO(g)", "electronic energy, and free energy at 200, 300 and 400 °C with each gas at 1 bar, in eV": {"rev-vdW-DF2": [6.83, 1.67, 0.77, -0.13], "r²SCAN+rVV10": [7.6, 2.44, 1.54, 0.64], "optB88-vdW": [6.34, 1.19, 0.28, -0.62], "RPBE": [5.18, 0.03, -0.88, -1.78]}, "agreement": "The functionals disagree on the sign at 300 °C, where they differ by up to 2.42 eV, or 279% of its mean size.", "by_other_methods": {"about": "Enthalpy at 298 K, partly from measurement. The gases and the solid's free atoms are in each method, in Gaussians, with rev-vdW-DF2's vibrations. The atoms condense by their elements' measured enthalpies of sublimation (CRC Handbook, 2000), and a compound forms from its elements in rev-vdW-DF2. It has no spin–orbit coupling, whose lowering of a heavy atom would put deposition further downhill. No rate or simulation uses it. Against the tabulated enthalpies of 12 reductions of gaseous halides and oxides by H₂, the mean absolute error was 0.46 eV (20% of the mean size) in ωB97M-V, 0.55 (23%) in ωB97M(2) and 0.35 (15%) in CCSD(T). So ωB97M-V missed our pass mark (0.5 eV and 15%). On the 26 reactions by which the slabs' methods were checked, the mean absolute error was 0.72 eV (21% of the mean size) in ωB97M-V, 0.85 (25%) in ωB97M(2) and 0.32 (9.4%) in CCSD(T). On the 3 that burn ligands, the mean absolute error was 1.68 eV (2.7% of the mean size) in ωB97M-V, 1.68 (2.7%) in ωB97M(2) and 0.32 (2.1%) in CCSD(T) (on the 1 that gave a value). No scored case had Rh or Ir.", "enthalpy_at_25_°C_eV": {"CCSD(T)": 5.93, "ωB97M-V": 5.67, "ωB97M(2)": 6.45}}}, "doses": [{"dose": "Rh(EtCp)(chd)", "sum": "Rh(EtCp)(chd)(g) + 9 CCHCHCC* → Rh(s) + 13/2 C2H4(g) + 9 CCHCC* + 9 C*", "steps": [{"step": "Rh(EtCp)(chd)(g) → Rh(EtCp)(chd)*", "rev-vdW-DF2": [-3.63, 0.0, 3.7, 3.6, 3.6], "r²SCAN+rVV10": [-4.24, 0.0, 3.7, 3.6, 3.6], "optB88-vdW": [-3.56, 0.0, 3.7, 3.6, 3.6], "RPBE": [-0.45, 0.0, 3.6, 2.6, 2.0]}, {"step": "Rh(EtCp)(chd)* → Rh(EtCp)* + chd*", "note": "Its top is the highest of several saddles.", "rev-vdW-DF2": [-1.78, 0.13, 12.4, 12.6, 12.8], "r²SCAN+rVV10": [-1.86, 0.15, 12.2, 12.5, 12.7], "optB88-vdW": [-1.83, 0.06, 13.0, 13.1, 13.1], "RPBE": [-2.2, 0.04, 13.0, 13.1, 13.1], "bonds_at_the_saddle": "Rh–C 2.62 Å", "log10_prefactor": 13.8}, {"step": "Rh(EtCp)* → Rh(cyclo[C(CHCH3)CHCHCHCH])* + H*", "rev-vdW-DF2": [-0.35, 0.57, 8.2, 9.1, 9.7], "r²SCAN+rVV10": [-0.44, 0.57, 8.2, 9.0, 9.6], "optB88-vdW": [-0.27, 0.65, 7.4, 8.3, 9.1], "RPBE": [-0.13, 0.58, 8.1, 8.9, 9.6], "bonds_at_the_saddle": "C–H 1.43 Å", "log10_prefactor": 14.0}, {"step": "Rh(cyclo[C(CHCH3)CHCHCHCH])* → Rh* + cyclo[C(CHCH3)CHCHCHCH]*", "rev-vdW-DF2": [0.1, 0.47, 8.1, 9.0, 9.6], "r²SCAN+rVV10": [0.11, 0.48, 8.1, 8.9, 9.5], "optB88-vdW": [0.07, 0.46, 8.3, 9.1, 9.7], "RPBE": [0.23, 0.53, 7.5, 8.5, 9.1], "bonds_at_the_saddle": "Rh–C 2.89 Å", "log10_prefactor": 13.2}, {"step": "cyclo[C(CHCH3)CHCHCHCH]* → cyclo[C(CHCH2)CHCHCHCH]* + H*", "rev-vdW-DF2": [-0.35, 0.35, 9.9, 10.3, 10.7], "r²SCAN+rVV10": [-0.42, 0.31, 10.3, 10.7, 11.0], "optB88-vdW": [-0.28, 0.47, 8.6, 9.3, 9.8], "RPBE": [-0.34, 0.44, 9.0, 9.6, 10.0], "bonds_at_the_saddle": "C–H 1.37 Å", "log10_prefactor": 13.4}, {"step": "cyclo[C(CHCH2)CHCHCHCH]* → cyclo[C(CHCH)CHCHCHCH]* + H*", "rev-vdW-DF2": [0.24, 0.75, 6.3, 7.5, 8.3], "r²SCAN+rVV10": [0.16, 0.74, 6.3, 7.5, 8.3], "optB88-vdW": [0.36, 0.85, 5.2, 6.5, 7.5], "RPBE": [0.54, 0.96, 4.0, 5.5, 6.6], "bonds_at_the_saddle": "C–H 1.64 Å", "log10_prefactor": 14.0}, {"step": "cyclo[C(CHCH)CHCHCHCH]* → cyclo[C(CHCH)CCHCHCH]* + H*", "rev-vdW-DF2": [-0.11, 0.56, 9.0, 9.8, 10.3], "r²SCAN+rVV10": [-0.25, 0.49, 9.7, 10.4, 10.8], "optB88-vdW": [0.03, 0.7, 7.4, 8.5, 9.2], "RPBE": [0.29, 0.95, 4.8, 6.3, 7.4], "bonds_at_the_saddle": "C–H 1.58 Å", "log10_prefactor": 14.7}, {"step": "chd* → cyclo[CH2CHCHCHCHCH]* + H*", "rev-vdW-DF2": [-0.32, 0.42, 9.5, 10.1, 10.5], "r²SCAN+rVV10": [-0.4, 0.4, 9.8, 10.3, 10.6], "optB88-vdW": [-0.24, 0.52, 8.5, 9.2, 9.7], "RPBE": [-0.09, 0.6, 7.6, 8.5, 9.1], "bonds_at_the_saddle": "C–H 1.46 Å", "log10_prefactor": 13.8}, {"step": "cyclo[C(CHCH)CCHCHCH]* → cyclo[C(CHC)CCHCHCH]* + H*", "rev-vdW-DF2": [-0.07, 0.6, 7.8, 8.8, 9.5], "r²SCAN+rVV10": [-0.16, 0.6, 7.9, 8.8, 9.5], "optB88-vdW": [-0.02, 0.67, 7.1, 8.2, 8.9], "RPBE": [-0.14, 0.54, 8.5, 9.3, 9.9], "bonds_at_the_saddle": "C–H 1.60 Å", "log10_prefactor": 14.0}, {"step": "cyclo[CH2CHCHCHCHCH]* → C6H6* + H*", "rev-vdW-DF2": [-0.6, 0.38, 10.1, 10.6, 11.0], "r²SCAN+rVV10": [-0.7, 0.34, 10.5, 10.9, 11.3], "optB88-vdW": [-0.55, 0.46, 9.2, 9.8, 10.3], "RPBE": [-0.49, 0.5, 8.7, 9.5, 10.1], "bonds_at_the_saddle": "C–H 1.44 Å", "log10_prefactor": 13.9}, {"step": "cyclo[C(CHC)CCHCHCH]* → cyclo[C(CHC)CCCHCH]* + H*", "rev-vdW-DF2": [0.11, 0.68, 7.3, 8.3, 9.1], "r²SCAN+rVV10": [0.11, 0.73, 6.8, 7.9, 8.7], "optB88-vdW": [0.16, 0.75, 6.5, 7.7, 8.5], "RPBE": [0.15, 0.73, 6.7, 7.9, 8.7], "bonds_at_the_saddle": "C–H 1.57 Å", "log10_prefactor": 14.3}, {"step": "C6H6* → cyclo[CCHCHCHCHCH]* + H*", "rev-vdW-DF2": [0.23, 0.89, 5.6, 7.0, 8.0], "r²SCAN+rVV10": [0.06, 0.78, 6.8, 7.9, 8.8], "optB88-vdW": [0.37, 1.05, 3.9, 5.6, 6.8], "RPBE": [0.63, 1.29, 1.4, 3.5, 5.0], "bonds_at_the_saddle": "C–H 1.58 Å", "log10_prefactor": 14.8}, {"step": "cyclo[C(CHC)CCCHCH]* → CCHCHC(C)CHC*", "rev-vdW-DF2": [-0.38, 0.5, 8.5, 9.3, 9.9], "r²SCAN+rVV10": [-0.46, 0.55, 8.0, 8.9, 9.5], "optB88-vdW": [-0.39, 0.56, 7.9, 8.8, 9.5], "RPBE": [-0.37, 0.55, 8.0, 8.9, 9.5], "bonds_at_the_saddle": "C–C 1.86 Å", "log10_prefactor": 13.7}, {"step": "CCHCHC(C)CHC* → CCHCHCC* + CHC*", "rev-vdW-DF2": [-0.45, 1.13, 2.1, 4.1, 5.5], "r²SCAN+rVV10": [-0.55, 1.18, 1.5, 3.6, 5.1], "optB88-vdW": [-0.35, 1.21, 1.1, 3.3, 4.8], "RPBE": [-0.42, 1.2, 1.3, 3.4, 4.9], "bonds_at_the_saddle": "C–C 2.04 Å", "log10_prefactor": 14.0}, {"step": "cyclo[CCHCHCHCHCH]* → cyclo[CCCHCHCHCH]* + H*", "rev-vdW-DF2": [0.13, 0.75, 6.4, 7.6, 8.4], "r²SCAN+rVV10": [0.21, 0.81, 5.8, 7.1, 8.0], "optB88-vdW": [0.15, 0.81, 5.8, 7.1, 8.0], "RPBE": [0.03, 0.79, 6.0, 7.3, 8.1], "bonds_at_the_saddle": "C–H 1.59 Å", "log10_prefactor": 14.2}, {"step": "cyclo[CCCHCHCHCH]* → cyclo[CCCCHCHCH]* + H*", "rev-vdW-DF2": [0.3, 0.93, 4.8, 6.3, 7.4], "r²SCAN+rVV10": [0.26, 0.91, 5.1, 6.6, 7.6], "optB88-vdW": [0.26, 1.0, 4.1, 5.7, 6.9], "RPBE": [0.07, 1.04, 3.7, 5.4, 6.6], "bonds_at_the_saddle": "C–H 1.70 Å", "log10_prefactor": 14.5}, {"step": "cyclo[CCCCHCHCH]* → CCHCHCHCC*", "rev-vdW-DF2": [-0.63, 0.52, 7.7, 8.6, 9.2], "r²SCAN+rVV10": [-0.79, 0.48, 8.1, 8.9, 9.5], "optB88-vdW": [-0.44, 0.64, 6.4, 7.5, 8.3], "RPBE": [-0.25, 0.76, 5.2, 6.5, 7.4], "bonds_at_the_saddle": "C–C 1.87 Å", "log10_prefactor": 13.2}, {"step": "CCHCHCHCC* → CCHCHCHC* + C*", "rev-vdW-DF2": [-0.65, 1.23, 0.7, 2.9, 4.5], "r²SCAN+rVV10": [-0.75, 1.29, 0.1, 2.5, 4.1], "optB88-vdW": [-0.59, 1.25, 0.5, 2.8, 4.4], "RPBE": [-0.55, 1.14, 1.6, 3.7, 5.2], "bonds_at_the_saddle": "C–C 1.97 Å", "log10_prefactor": 13.8}, {"step": "CCHCHCHC* → CHCHC* + CHC*", "rev-vdW-DF2": [-0.08, 1.17, 1.4, 3.5, 5.0], "r²SCAN+rVV10": [-0.24, 1.15, 1.6, 3.7, 5.1], "optB88-vdW": [-0.01, 1.24, 0.7, 2.9, 4.4], "RPBE": [-0.09, 1.22, 0.9, 3.0, 4.6], "bonds_at_the_saddle": "C–C 2.01 Å", "log10_prefactor": 13.8}, {"step": "CCHCHCC* → CCHCHC* + C*", "times": "10", "rev-vdW-DF2": [-0.3, 1.31, -0.2, 2.2, 3.9], "r²SCAN+rVV10": [-0.46, 1.33, -0.4, 2.0, 3.7], "optB88-vdW": [-0.18, 1.4, -1.1, 1.4, 3.2], "RPBE": [-0.21, 1.4, -1.1, 1.4, 3.2], "bonds_at_the_saddle": "C–C 2.03 Å", "log10_prefactor": 13.7}, {"step": "CCHCHC* → CCHCC* + H*", "times": "10", "rev-vdW-DF2": [0.57, 1.16, 3.1, 5.0, 6.3], "r²SCAN+rVV10": [0.58, 1.22, 2.5, 4.5, 5.9], "optB88-vdW": [0.7, 1.3, 1.6, 3.7, 5.2], "RPBE": [0.71, 1.31, 1.5, 3.6, 5.2], "bonds_at_the_saddle": "C–H 1.64 Å", "log10_prefactor": 15.2}, {"step": "CCHCC* → CCHC* + C*", "rev-vdW-DF2": [-0.58, 0.91, 3.8, 5.4, 6.6], "r²SCAN+rVV10": [-0.74, 0.92, 3.6, 5.3, 6.5], "optB88-vdW": [-0.57, 0.94, 3.4, 5.2, 6.4], "RPBE": [-0.64, 0.88, 4.0, 5.7, 6.8], "bonds_at_the_saddle": "C–C 1.96 Å", "log10_prefactor": 13.4}, {"step": "CHCHC* → CCHC* + H*", "rev-vdW-DF2": [0.36, 0.97, 4.5, 6.1, 7.2], "r²SCAN+rVV10": [0.32, 0.97, 4.5, 6.1, 7.2], "optB88-vdW": [0.46, 1.09, 3.3, 5.1, 6.4], "RPBE": [0.5, 1.13, 2.9, 4.8, 6.1], "bonds_at_the_saddle": "C–H 1.56 Å", "log10_prefactor": 14.7}, {"step": "CCHC* → CHC* + C*", "times": "2", "rev-vdW-DF2": [-0.89, 1.06, 2.3, 4.2, 5.6], "r²SCAN+rVV10": [-1.07, 1.0, 3.0, 4.8, 6.0], "optB88-vdW": [-0.8, 1.21, 0.8, 2.9, 4.5], "RPBE": [-0.83, 1.16, 1.3, 3.4, 4.9], "bonds_at_the_saddle": "C–C 1.80 Å", "log10_prefactor": 13.6}, {"step": "2 C* → C2*", "times": "5/2", "rev-vdW-DF2": [0.57, 2.02, -8.1, -4.4, -1.8], "r²SCAN+rVV10": [0.72, 2.25, -10.6, -6.4, -3.5], "optB88-vdW": [0.42, 1.91, -7.0, -3.4, -1.0], "RPBE": [0.5, 1.9, -6.9, -3.4, -0.9], "bonds_at_the_saddle": "C–C 1.93 Å", "log10_prefactor": 13.3}, {"step": "C2* + H* → CHC*", "times": "5/2", "rev-vdW-DF2": [-0.39, 0.66, 6.0, 7.2, 8.1], "r²SCAN+rVV10": [-0.32, 0.73, 5.3, 6.6, 7.6], "optB88-vdW": [-0.44, 0.67, 5.9, 7.2, 8.0], "RPBE": [-0.48, 0.65, 6.1, 7.3, 8.2], "bonds_at_the_saddle": "C–H 1.56 Å", "log10_prefactor": 13.1}, {"step": "CHC* + H* → CH2C*", "times": "13/2", "rev-vdW-DF2": [0.51, 0.78, 4.5, 6.0, 7.0], "r²SCAN+rVV10": [0.59, 0.85, 3.8, 5.4, 6.5], "optB88-vdW": [0.46, 0.79, 4.4, 5.9, 7.0], "RPBE": [0.46, 0.77, 4.6, 6.1, 7.1], "bonds_at_the_saddle": "C–H 1.56 Å", "log10_prefactor": 12.8}, {"step": "CH2C* + H* → CH2CH*", "times": "13/2", "rev-vdW-DF2": [0.41, 0.71, 5.5, 6.8, 7.7], "r²SCAN+rVV10": [0.56, 0.75, 5.1, 6.4, 7.4], "optB88-vdW": [0.27, 0.75, 5.1, 6.4, 7.4], "RPBE": [0.1, 0.73, 5.2, 6.5, 7.5], "bonds_at_the_saddle": "C–H 1.49 Å", "log10_prefactor": 13.0}, {"step": "CH2CH* + H* → C2H4*", "times": "13/2", "rev-vdW-DF2": [0.0, 0.44, 8.1, 8.9, 9.5], "r²SCAN+rVV10": [0.04, 0.48, 7.6, 8.6, 9.2], "optB88-vdW": [-0.01, 0.46, 7.9, 8.8, 9.4], "RPBE": [-0.04, 0.44, 8.1, 9.0, 9.6], "bonds_at_the_saddle": "C–H 1.66 Å", "log10_prefactor": 12.8}, {"step": "C2H4* → C2H4(g)", "times": "13/2", "rev-vdW-DF2": [1.63, 1.63, -0.6, 2.3, 4.4], "r²SCAN+rVV10": [1.88, 1.88, -3.2, 0.2, 2.5], "optB88-vdW": [1.56, 1.56, 0.1, 2.9, 4.8], "RPBE": [0.93, 0.93, 6.9, 8.5, 9.6], "log10_prefactor": 16.6}, {"step": "Rh* → Rh(s)", "reaction_energy_eV": {"rev-vdW-DF2": -0.4, "r²SCAN+rVV10": -0.39, "optB88-vdW": -0.38, "RPBE": -0.34}}]}, {"dose": "CH3OH", "sum": "9 CCHCC* + 9/2 CH3OH(g) + 9 C* → 9 CCHCHCC* + 9/2 HCHO(g)", "steps": [{"step": "CH3OH(g) → CH3OH*", "times": "9/2", "rev-vdW-DF2": [-0.82, 0.0, 5.2, 5.1, 5.1], "r²SCAN+rVV10": [-0.98, 0.0, 5.2, 5.1, 5.1], "optB88-vdW": [-0.85, 0.0, 5.2, 5.1, 5.1], "RPBE": [-0.2, 0.0, 3.8, 3.7, 3.6]}, {"step": "CH3OH* → CH3O* + H*", "times": "9/2", "rev-vdW-DF2": [-0.51, 0.51, 9.2, 9.9, 10.3], "r²SCAN+rVV10": [-0.6, 0.54, 9.0, 9.6, 10.1], "optB88-vdW": [-0.51, 0.58, 8.6, 9.3, 9.8], "RPBE": [-0.41, 0.71, 7.1, 8.1, 8.8], "bonds_at_the_saddle": "O–H 1.38 Å", "log10_prefactor": 14.4}, {"step": "CH3O* → HCHO* + H*", "times": "9/2", "rev-vdW-DF2": [-0.07, 0.63, 7.6, 8.5, 9.1], "r²SCAN+rVV10": [-0.11, 0.61, 7.8, 8.6, 9.2], "optB88-vdW": [0.01, 0.74, 6.4, 7.4, 8.2], "RPBE": [0.0, 0.74, 6.4, 7.5, 8.2], "bonds_at_the_saddle": "C–H 1.45 Å", "log10_prefactor": 14.0}, {"step": "CCHCC* + H* → CCHCHC*", "times": "9", "rev-vdW-DF2": [-0.57, 0.58, 6.7, 7.8, 8.6], "r²SCAN+rVV10": [-0.58, 0.64, 6.1, 7.3, 8.2], "optB88-vdW": [-0.7, 0.6, 6.5, 7.7, 8.5], "RPBE": [-0.71, 0.6, 6.6, 7.7, 8.5], "bonds_at_the_saddle": "C–H 1.64 Å", "log10_prefactor": 13.0}, {"step": "CCHCHC* + C* → CCHCHCC*", "times": "9", "rev-vdW-DF2": [0.3, 1.61, -3.7, -0.7, 1.4], "r²SCAN+rVV10": [0.46, 1.79, -5.6, -2.3, 0.0], "optB88-vdW": [0.18, 1.58, -3.4, -0.5, 1.6], "RPBE": [0.21, 1.61, -3.7, -0.7, 1.4], "bonds_at_the_saddle": "C–C 2.03 Å", "log10_prefactor": 13.4}, {"step": "HCHO* → HCHO(g)", "times": "9/2", "rev-vdW-DF2": [1.44, 1.44, 1.8, 4.4, 6.1], "r²SCAN+rVV10": [1.66, 1.66, -0.6, 2.4, 4.4], "optB88-vdW": [1.42, 1.42, 2.0, 4.5, 6.3], "RPBE": [0.83, 0.83, 8.3, 9.7, 10.7], "log10_prefactor": 17.0}]}]}, "competing_reactions": {"fastest_steps_of_each_reactant_and_ligand": {"Rh(EtCp)(chd)*": [{"step": "Rh(EtCp)(chd)* → Rh(EtCp)* + chd*", "values": "as above"}, {"step": "Rh(EtCp)(chd)* → Rh(chd)* + (EtCp)*", "note": "Its top is the highest of several saddles.", "rev-vdW-DF2": [-1.62, 0.17, 11.6, 11.9, 12.1], "r²SCAN+rVV10": [-1.68, 0.18, 11.5, 11.8, 12.0], "optB88-vdW": [-1.65, 0.09, 12.5, 12.6, 12.7], "RPBE": [-1.93, 0.08, 12.6, 12.7, 12.8], "bonds_at_the_saddle": "Rh–C 2.35 Å", "log10_prefactor": 13.4}, {"step": "Rh(EtCp)(chd)* → Rh(cyclo[CH2CHCHCHCHCH])(EtCp)* + H*", "note": "In DFT further bonds parted beyond its top.", "rev-vdW-DF2": [-1.68, 0.55, 8.8, 9.6, 10.2], "r²SCAN+rVV10": [-1.86, 0.56, 8.7, 9.5, 10.1], "optB88-vdW": [-1.62, 0.63, 7.9, 8.8, 9.5], "RPBE": [-1.75, 0.62, 8.0, 8.9, 9.6], "bonds_at_the_saddle": "C–H 1.51 Å", "log10_prefactor": 14.4}, {"step": "Rh(EtCp)(chd)* → Rh(EtCp)(chd)(g)", "rev-vdW-DF2": [3.63, 3.63, -20.8, -13.9, -9.1], "r²SCAN+rVV10": [4.24, 4.24, -27.3, -19.2, -13.6], "optB88-vdW": [3.56, 3.56, -20.1, -13.3, -8.6], "RPBE": [0.45, 0.45, 13.0, 13.1, 13.1], "log10_prefactor": 18.0}], "CH3OH*": [{"step": "CH3OH* → CH3O* + H*", "values": "as above"}, {"step": "CH3OH* → CH3OH(g)", "rev-vdW-DF2": [0.82, 0.82, 7.8, 9.1, 10.0], "r²SCAN+rVV10": [0.98, 0.98, 6.0, 7.7, 8.8], "optB88-vdW": [0.85, 0.85, 7.4, 8.8, 9.8], "RPBE": [0.2, 0.2, 13.0, 13.1, 13.1], "log10_prefactor": 16.3}, {"step": "CH3OH* → CH2OH* + H*", "rev-vdW-DF2": [-0.35, 0.46, 8.4, 8.9, 9.3], "r²SCAN+rVV10": [-0.45, 0.42, 8.8, 9.3, 9.6], "optB88-vdW": [-0.28, 0.57, 7.1, 7.9, 8.5], "RPBE": [-0.16, 0.68, 6.0, 7.0, 7.7], "bonds_at_the_saddle": "C–H 1.45 Å", "log10_prefactor": 12.9}], "(EtCp)*": [{"step": "(EtCp)* → cyclo[C(CHCH3)CHCHCHCH]* + H*", "rev-vdW-DF2": [-0.36, 0.36, 10.0, 10.5, 10.8], "r²SCAN+rVV10": [-0.47, 0.31, 10.5, 10.9, 11.2], "optB88-vdW": [-0.31, 0.44, 9.1, 9.8, 10.2], "RPBE": [-0.02, 0.5, 8.5, 9.3, 9.8], "bonds_at_the_saddle": "C–H 1.42 Å", "log10_prefactor": 13.6}], "chd*": [{"step": "chd* → cyclo[CH2CHCHCHCHCH]* + H*", "values": "as above"}, {"step": "chd* → chd(g)", "rev-vdW-DF2": [2.94, 2.94, -13.0, -7.6, -3.9], "r²SCAN+rVV10": [3.33, 3.33, -17.1, -11.1, -6.8], "optB88-vdW": [2.88, 2.88, -12.4, -7.2, -3.5], "RPBE": [1.52, 1.52, 2.1, 4.8, 6.7], "log10_prefactor": 18.2}]}, "the_precursor_alone": {"about": "One dose and purge of the precursor on the clean face at 400 °C, in rev-vdW-DF2's simulation.", "gases_given_off_less_taken_up_per_nm2": {"H2(g)": 9.4, "Rh(EtCp)(chd)(g)": -1.9, "C6H6(g)": 0.62, "chd(g)": 0.16, "cyclo[C(CHCH3)CHCHCHCH](g)": 0.13}, "left_on_each_nm2": {"CCHCHCC*": 3.3, "C*": 0.63, "CCHCC*": 0.26, "CCHC*": 0.17, "C2*": 0.14}, "one_of_its_routes": "Rh(EtCp)(chd)(g) → Rh(s) + C6H6(g) + 7/5 CCHCHCC* + 41/10 H2(g)", "steps": [{"step": "Rh(EtCp)(chd)(g) → Rh(EtCp)(chd)*", "values": "as above"}, {"step": "Rh(EtCp)(chd)* → Rh(EtCp)* + chd*", "values": "as above"}, {"step": "Rh(EtCp)* → Rh(cyclo[C(CHCH3)CHCHCHCH])* + H*", "values": "as above"}, {"step": "Rh(cyclo[C(CHCH3)CHCHCHCH])* → Rh* + cyclo[C(CHCH3)CHCHCHCH]*", "values": "as above"}, {"step": "cyclo[C(CHCH3)CHCHCHCH]* → cyclo[C(CHCH2)CHCHCHCH]* + H*", "values": "as above"}, {"step": "cyclo[C(CHCH2)CHCHCHCH]* → cyclo[C(CHCH)CHCHCHCH]* + H*", "values": "as above"}, {"step": "cyclo[C(CHCH)CHCHCHCH]* → cyclo[C(CHCH)CCHCHCH]* + H*", "values": "as above"}, {"step": "chd* → cyclo[CH2CHCHCHCHCH]* + H*", "values": "as above"}, {"step": "cyclo[C(CHCH)CCHCHCH]* → cyclo[C(CHC)CCHCHCH]* + H*", "values": "as above"}, {"step": "cyclo[CH2CHCHCHCHCH]* → C6H6* + H*", "values": "as above"}, {"step": "cyclo[C(CHC)CCHCHCH]* → cyclo[C(CHC)CCCHCH]* + H*", "values": "as above"}, {"step": "cyclo[C(CHC)CCCHCH]* → CCHCHC(C)CHC*", "values": "as above"}, {"step": "CCHCHC(C)CHC* → CCHCHCC* + CHC*", "values": "as above"}, {"step": "C6H6* → C6H6(g)", "rev-vdW-DF2": [2.54, 2.54, -9.5, -4.9, -1.7], "r²SCAN+rVV10": [2.94, 2.94, -13.8, -8.4, -4.6], "optB88-vdW": [2.4, 2.4, -8.0, -3.7, -0.6], "RPBE": [0.98, 0.98, 7.2, 8.9, 10.1], "log10_prefactor": 17.5}, {"step": "CHC* → C2* + H*", "times": "3/5", "rev-vdW-DF2": [0.39, 1.05, 3.4, 5.1, 6.4], "r²SCAN+rVV10": [0.32, 1.05, 3.4, 5.2, 6.4], "optB88-vdW": [0.44, 1.11, 2.7, 4.6, 5.9], "RPBE": [0.48, 1.13, 2.5, 4.5, 5.8], "bonds_at_the_saddle": "C–H 1.56 Å", "log10_prefactor": 14.4}, {"step": "C2* → 2 C*", "times": "3/5", "rev-vdW-DF2": [-0.57, 1.45, -1.9, 0.8, 2.6], "r²SCAN+rVV10": [-0.72, 1.53, -2.7, 0.1, 2.0], "optB88-vdW": [-0.42, 1.48, -2.2, 0.5, 2.3], "RPBE": [-0.5, 1.4, -1.4, 1.2, 2.9], "bonds_at_the_saddle": "C–C 1.93 Å", "log10_prefactor": 13.5}, {"step": "CHC* + C* → CCHC*", "times": "2/5", "rev-vdW-DF2": [0.89, 1.95, -7.6, -3.9, -1.4], "r²SCAN+rVV10": [1.07, 2.07, -8.8, -5.0, -2.3], "optB88-vdW": [0.8, 2.01, -8.2, -4.4, -1.8], "RPBE": [0.83, 1.99, -8.0, -4.3, -1.7], "bonds_at_the_saddle": "C–C 1.80 Å", "log10_prefactor": 13.2}, {"step": "CCHC* + C* → CCHCC*", "times": "2/5", "rev-vdW-DF2": [0.58, 1.49, -2.5, 0.2, 2.2], "r²SCAN+rVV10": [0.74, 1.67, -4.4, -1.3, 0.8], "optB88-vdW": [0.57, 1.51, -2.7, 0.1, 2.0], "RPBE": [0.64, 1.52, -2.8, 0.0, 2.0], "bonds_at_the_saddle": "C–C 1.96 Å", "log10_prefactor": 13.3}, {"step": "CCHCC* + H* → CCHCHC*", "times": "2/5", "values": "as above"}, {"step": "CCHCHC* + C* → CCHCHCC*", "times": "2/5", "values": "as above"}, {"step": "2 H* → H2*, with no saddle by assumption", "times": "41/10", "note": "Many starts of H2* fell apart as they relaxed on the learned potential PET-MAD, so the simulation lets it split and rejoin with no saddle, beside any path that has one. DFT didn't test that.", "reaction_energy_eV": {"rev-vdW-DF2": 0.54, "r²SCAN+rVV10": 0.6, "optB88-vdW": 0.52, "RPBE": 0.48}}, {"step": "H2* → H2(g)", "times": "41/10", "rev-vdW-DF2": [0.59, 0.59, 8.3, 9.3, 10.0], "r²SCAN+rVV10": [0.75, 0.75, 6.5, 7.8, 8.7], "optB88-vdW": [0.52, 0.52, 9.0, 9.8, 10.4], "RPBE": [0.38, 0.38, 10.5, 11.1, 11.5], "log10_prefactor": 14.4}, {"step": "Rh* → Rh(s)", "values": "as above"}]}, "by_thermodynamics": {"about": "Each reactant's most favourable overall reaction by itself or with the film, whatever its rate, among the calculated solids and this network's gases, by rev-vdW-DF2's free energy at 300 °C.", "Rh(EtCp)(chd)": {"reaction": "Rh(EtCp)(chd)(g) → Rh(s) + 35/4 C(s) + 17/4 CH4(g)", "electronic energy, and free energy at 200, 300 and 400 °C with each gas at 1 bar, in eV": {"rev-vdW-DF2": [-5.1, -7.24, -7.64, -8.02], "r²SCAN+rVV10": [-5.25, -7.4, -7.79, -8.17], "optB88-vdW": [-5.29, -7.44, -7.83, -8.21], "RPBE": [-4.25, -6.39, -6.79, -7.17]}, "agreement": "The functionals agree on the sign at 300 °C, where they differ by up to 1.04 eV, or 14% of its mean size."}, "CH3OH": {"reaction": "CH3OH(g) → 1/4 CO2(g) + 3/4 CH4(g) + 1/2 H2O(g)", "electronic energy, and free energy at 200, 300 and 400 °C with each gas at 1 bar, in eV": {"rev-vdW-DF2": [-0.68, -0.99, -1.04, -1.09], "r²SCAN+rVV10": [-0.7, -1.01, -1.06, -1.11], "optB88-vdW": [-0.68, -0.99, -1.04, -1.1], "RPBE": [-0.78, -1.09, -1.15, -1.2]}, "agreement": "The functionals agree on the sign at 300 °C, where they differ by up to 0.11 eV, or 10% of its mean size."}}, "decomposition_in_the_gas": {"method": "Single points in Gaussian bases in our DFT code, on PBE0-D3(BJ) structures, for the single steps that a search with the learned potential OrbMol-v2 found likeliest. Saddles have transition-state theory's rates, and bonds that break without one a ceiling, from rejoining at every collision. The rates are for 10 Pa of the vapour in 100 Pa of N2, and are forward ones alone, so less is lost where the products rejoin. Surfaces, chains and routes of several steps aren't counted, and can be far faster. Against 5 measured rates of silanes' and aluminium alkyls' eliminations at high pressure, the rates were off by a mean factor of 18.1 in ωB97M-V, 19.8 in PBE0-D3(BJ) and 86.0 in r²SCAN-D4. As free-energy barriers, in ωB97M-V, 8 differences between them of over 0.2 eV (0.68 on average) were 29% off, and 100% had the right sign. So ωB97M-V missed our pass mark (tenfold, with differences under 50% off and 85% right in sign). No transition metal's rate was checked, nor the slowing at low pressure. These rates aren't in the simulation.", "Rh(EtCp)(chd)": {"fastest_at_400_°C": "Rh(EtCp)(chd) → Rh(EtCp) + chd", "doubts": ["A cyclic diene can pass its hydrogens to the metal and on to another ligand, or lose them as H2, in several steps, which the total lacks.", "Some of these results are doubtful; see the notes after them."], "log10 of a ceiling on the calculated channels' forward rate per second at 200, 300 and 400 °C": {"ωB97M-V": [-13.1, -7.1, -2.9], "PBE0-D3(BJ)": [-15.3, -8.9, -4.4], "r²SCAN-D4": [-17.5, -10.7, -6.0], "ωB97M(2)": [-20.3, -13.0, -7.9], "CCSD(T)": [-18.8, -11.8, -6.9]}, "notes_on_the_results": {"doubts": ["The fastest channel, Rh(EtCp)(chd) → Rh(EtCp) + chd, needs a change of spin, so its real rate may be lower by many powers of ten.", "ωB97M-V's energy of Rh(EtCp)(chd) → Rh(EtCp) + chd is 52 kJ/mol below CCSD(T)'s 373 (both electronic), so the main value is unsure."]}}, "CH3OH": {"fastest_at_400_°C": "CH3OH → CH3 + OH", "log10 of a ceiling on the calculated channels' forward rate per second at 200, 300 and 400 °C": {"ωB97M-V": [-27.2, -20.1, -15.0], "PBE0-D3(BJ)": [-26.3, -19.3, -14.4], "r²SCAN-D4": [-24.5, -17.9, -13.2], "ωB97M(2)": [-27.5, -20.3, -15.2], "CCSD(T)": [-26.8, -19.7, -14.8]}}}}, "simulated_growth": {"about": "Simulated every 25 °C. Growth is the metal's atoms a nm² in the last cycle, and counts from 0.15. It's unlimited, as in chemical vapour deposition, if it's over 30 or if a dose of the precursor by itself still deposits over a quarter as much after 200 to 1,900 s of it, on the shared steps, which lack any traps or routes that this cycle's add. That deposit may then still be changing, by tenfold or more. What one reactant deposits otherwise is named at about that share, and etching is a net loss of the metal. Such rates assume an endless supply of gas. Self-limited growth needn't be saturated, since the cycle may clear the residues that stop a reactant by itself. A window is where growth is self-limited, the metal's share of the deposit is within 9 at.% of the film's, the precursor doesn't go on depositing with its residues, and no foreign solid is named. One is named only if it's favoured at the end of every dose (in unlimited growth, of the precursor's), among the elements and the incomplete set of compounds, nearly all binary, that were calculated. The face also has to hold over one atom a nm² of each of its foreign elements, even if only in whole ligands, so a solid may be favoured within a window too. Of several, the one that gains most for each of its atoms is named, though another may be more stable. Where the cycles swing, and no solid passes that test in all of them, one that passes it in over half of them is named. All four functionals put every checked deposition from a halide, a carbonyl or RuO4 too far uphill, by about half of its enthalpy's mean size, so a lack of growth, or etching, may be false even where they agree.", "doubt": "In the model all sites are alike, and each fragment and top has the best place that was found, so on this face every site can act as the step's edge, and the terraces have no paths of their own. As the precursor lands, a ligand already lets go of much of its hold on the metal, so its binding includes that, and its first barriers aren't those of the whole molecule. Whether a search finds such a form is partly chance, and can make similar precursors' binding differ by over 2 eV. The precursor's carbon has no sink in the model's main runs, so any that stays shuts the face, and limits the growth by assumption. A lack of deposition by the precursor alone, or a window's upper end, is therefore no sign that it's stable. In the other limit, if its carbon can also become graphite with no barrier, which may be too easy, the precursor alone first goes on depositing at 275 °C in rev-vdW-DF2. Only bare C atoms and chains become graphite, so any other fragments can jam the face, and delay that by over 100 K. Growth counts as self-limited at 425 to 650 °C in RPBE, though it's unlimited at a lower temperature. Only thresholds tell the two apart, so it may still rise in step with the dose. ", "rev-vdW-DF2": {"outcomes": {"50 to 650 °C": "no growth of Rh, with solid C favoured"}, "°C": [100, 150, 200, 250, 300, 350, 400], "Rh in a cycle": [0, 0, 0, 0, 0, 0, 0], "Rh from the precursor alone, with no sink for its carbon": [0, 0, 0, 0, 0, 0, 0], "Rh from the precursor alone, if its residues can form solids, and its carbon graphite, with no barrier": [0, 0, 0, 0.0068, 2.9, 3.6, 8.0], "still_changing_in_the_last_cycle": "325 and 600 to 625 °C", "where_the_layer_swings_from_cycle_to_cycle_so_that_the_last_ones'_mean_is_given": "650 °C", "C left in broken ligands by its first dose": [20, 20, 20, 19, 18, 18, 19], "at_400_°C_where_the_cycles_give_no_growth": {"left_on_each_nm2": {"CCHCHCC*": 3.7, "C*": 0.2, "CCHCC*": 0.11, "CCHC*": 0.073}, "most_limiting_step": "Rh(EtCp)(chd)* → Rh(cyclo[CH2CHCHCHCHCH])(EtCp)* + H*, in the dose and purge of Rh(EtCp)(chd). Its barrier on the bare face is 0.55 eV. Made ten times faster both ways, it raises the growth a few cycles later from 3.1e-06 to 2.7e-05, the most of 35 tried that pile up no residue. Over the last 20 of 200 more cycles the mean growth is 2.9e-05 with that haste, and 3.3e-06 without."}}, "r²SCAN+rVV10": {"outcomes": {"50 to 650 °C": "no growth of Rh, with solid C favoured"}, "°C": [100, 150, 200, 250, 300, 350, 400], "Rh in a cycle": [0, 0, 0, 0, 0, 0, 0], "Rh from the precursor alone, with no sink for its carbon": [0, 0, 0, 0, 0, 0, 0], "Rh from the precursor alone, if its residues can form solids, and its carbon graphite, with no barrier": [0, 0, 0.0069, 0, 3.1, 3.1, 4.5], "still_changing_in_the_last_cycle": "625 to 650 °C", "C left in broken ligands by its first dose": [20, 20, 20, 20, 20, 19, 19], "at_400_°C_where_the_cycles_give_no_growth": {"left_on_each_nm2": {"CCHCHCC*": 3.8, "C*": 0.18, "CCHC*": 0.062}, "most_limiting_step": "None was found within a few cycles, but making cyclo[C(CHCH3)CHCHCHCH]* → cyclo[C(CHCH3)CHCHCHCH](g) ten times faster both ways helps later. Over the last 20 of 200 more cycles the mean growth is 5e-05 with that haste, and 2.7e-05 without. No other step was followed so long."}}, "optB88-vdW": {"outcomes": {"50 to 600 °C": "no growth of Rh, with solid C favoured", "625 to 650 °C": "self-limited growth, with solid C favoured"}, "°C": [100, 150, 200, 250, 300, 350, 400], "Rh in a cycle": [0, 0, 0, 0, 0, 0, 0], "Rh from the precursor alone, with no sink for its carbon": [0, 0, 0, 0, 0, 0, 0], "Rh from the precursor alone, if its residues can form solids, and its carbon graphite, with no barrier": [0, 0, 0.015, 0.0076, 4.2, 5.7, 13], "where_the_layer_swings_from_cycle_to_cycle_so_that_the_last_ones'_mean_is_given": "525 to 650 °C", "C left in broken ligands by its first dose": [20, 20, 20, 20, 19, 19, 19], "at_400_°C_where_the_cycles_give_no_growth": {"left_on_each_nm2": {"CCHCHCC*": 3.8, "C*": 0.22, "CCHC*": 0.076}, "most_limiting_step": "Rh(EtCp)(chd)* → Rh(cyclo[C(CHCH3)CHCHCHCH])(chd)* + H*, in the dose and purge of Rh(EtCp)(chd). Its barrier on the bare face is 0.81 eV. Made ten times faster both ways, it raises the growth a few cycles later from 0.0011 to 0.007, the most of 30 tried that pile up no residue. Over the last 20 of 200 more cycles the mean growth is 0.0034 with that haste, and 0.0019 without."}}, "RPBE": {"°C": [100, 150, 200, 250, 300, 350, 400], "Rh in a cycle": [0, 0, 1.2, 0.98, 0.9, 0.86, 0.84], "Rh from the precursor alone, with no sink for its carbon": [0.024, 0, 1.2, 0.98, 0.9, 0.81, 0.31], "Rh from the precursor alone, if its residues can form solids, and its carbon graphite, with no barrier": [2.1, 0.3, 0.85, 3.4, 7.5, 4.8, 3.2], "earlier_cycles_that_did_grow_where_the_last_doesn't,_if_ten_or_more": {"100 °C": 38}, "C left in broken ligands by its first dose": [13, 14, 12, 11, 8.2, 5.0, 4.7]}, "rev-vdW-DF2, if every adsorbate crowds every other": {"50 to 650 °C": "no growth of Rh, with solid C favoured"}}, "one_simulated_cycle": {"about": "Cycle 100 of rev-vdW-DF2's simulation at 400 °C, on each nm². Only the largest amounts are given.", "doses": [{"dose": "Rh(EtCp)(chd)", "gases_given_off_less_taken_up": {"H2(g)": 0.0058}, "left_after_its_purge": {"CCHCHCC*": 3.7, "C*": 0.19, "CCHCC*": 0.12, "CCHC*": 0.07}}, {"dose": "CH3OH", "gases_given_off_less_taken_up": {"H2(g)": 0.84, "CH3OH(g)": -0.75, "HCHO(g)": 0.65, "CO(g)": 0.099}, "left_after_its_purge": {"CCHCHCC*": 3.7, "C*": 0.2, "CCHCC*": 0.11, "CCHC*": 0.073}}]}, "simulated_window_up_to_400_°C": {"rev-vdW-DF2": "none", "r²SCAN+rVV10": "none", "optB88-vdW": "none", "RPBE": "none", "agreement": "No functional has one.", "rev-vdW-DF2, if every adsorbate crowds every other": "none"}}